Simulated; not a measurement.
{"formula": "Ag2PSe3", "space_group": "P2_12_12_1", "property": "point defect", "of": {"defect": "Ag vacancy", "site": ["Ag", "4a", 0.2279, 0.2883, 0.3715]}, "method": {"name": "r²SCAN supercell at one k-point, searched from several starting structures in PBEsol, corrected for its size, and set against HSE06's band edges", "program": "VASP 6.6.1, with our DFT code for the band edges and the permittivity, and pydefect 0.10.1 for the correction", "known_error": "This sort of defect wasn't checked systematically, but donors' levels deeper than 0.1 eV were 0.4 eV from measured ones on average, and anion vacancies' 0.6 eV; formation energies were 0.5 eV off for Schottky and Frenkel pairs, nearly all in halides, and a like calculation of neutral oxygen vacancies was 0.8 eV off."}, "notes": ["The remaining notes are on the crystal's structure and ground state.", "r²SCAN puts Cu's and Ag's filled d levels too high, so such a compound's gap is typically 0.6 to 1.1 eV too narrow, and can close."], "caution": "Some of these results are doubtful; see the notes after them.", "values": {"host_band_gap_eV": 1.87, "stable_charges": [0, -1], "transition_levels": [{"charges": "0/-1", "above_valence_band_eV": 0.11, "below_conduction_band_eV": 1.76, "kind": "shallow acceptor"}], "formation_energy_with_fermi_level_at_valence_band_top_eV": {"0": 0.46, "-1": 0.57}, "formation_energy_with_fermi_level_in_mid_gap_eV": -0.37, "growth_for_these_energies": {"favours_the_defect": "most", "chemical_potentials_from_elements_at_0_K_eV": {"Ag": -0.4}, "in_equilibrium_with": ["solid PSe from the Materials Project", "solid P₂Se₇ (structure by analogy)"]}, "opposite_growth": {"chemical_potentials_from_elements_at_0_K_eV": {"Ag": -0.11}, "in_equilibrium_with": ["solid Ag₄P₃Se₄ (structure by analogy)", "solid Ag₇PSe₆ from the Materials Project"], "adds_to_formation_energy_eV": 0.29}}, "structure": {"cell": {"a": 6.583, "b": 11.653, "c": 14.475}, "sites": [["Ag", "4a", 0.0325, 0.1966, 0.1094], ["Ag", "4a", 0.081, 0.3834, 0.6256], ["Ag", "4a", 0.0884, 0.6391, 0.6122], ["Ag", "4a", 0.2279, 0.2883, 0.3715], ["P", "4a", 0.07, 0.0049, 0.4558], ["P", "4a", 0.1112, 0.9707, 0.2991], ["Se", "4a", 0.0831, 0.6753, 0.0367], ["Se", "4a", 0.1103, 0.363, 0.9859], ["Se", "4a", 0.1288, 0.9868, 0.0187], ["Se", "4a", 0.1937, 0.4725, 0.2616], ["Se", "4a", 0.2051, 0.8831, 0.745], ["Se", "4a", 0.2364, 0.1962, 0.7867]], "relaxed_in": "r²SCAN", "starting_structure": "a measured one from the Crystallography Open Database"}, "ground_state": {"method": "r²SCAN", "program": "our DFT code", "energy_above_hull_meV_per_atom": 0, "magnetic_order": "none"}, "notes_on_the_results": {"notes": ["From another starting structure this defect rearranged the whole cell, so a lower form exists, its energies are upper limits, and its levels may be wrong.", "Charges from +3 to −1 were calculated, in a supercell of 96 atoms whose images lie 13.2 Å apart. There, at one mean-value k-point, away from Γ, VASP relaxed ten defect structures with PBEsol, and then, with r²SCAN, the best at each charge that the defect held. A relaxation stops, often at its first step in the second functional, once it is predicted to gain under 4 meV more in the first or 8 meV in the second, and that gain is counted. One that runs out of steps may have up to 50 meV left. The size correction (after Kumagai and Oba) uses a static permittivity taken as 11.4 to 14.2 by axis. In our DFT code's perturbation theory with r²SCAN a polar vibration is too near zero in frequency to fix the permittivity, and that vibration is taken as real and very soft. Of three sites it is on the one that is lowest at a charge of +1, by 0.06 and 0.18 eV in PBEsol. Its other charges were started only there, and on another site its levels may differ. Of the four sites that Ag has, only three were calculated.", "Aligned by the mean electrostatic potential, HSE06's valence-band top lies 0.37 eV below r²SCAN's, and its conduction-band bottom 0.18 eV above r²SCAN's, whose gap is 1.32 eV with the supercell's settings. Unless it is said below, a deep level stays put while those edges move, so its depth changes by that edge's shift.", "The level (0/−1) is shallow: no deeper state of its hole was found by a search that began in PBEsol, and a hydrogen-like model with a calculated band mass of 1.4 free-electron masses binds it by roughly 0.11 eV.", "At a charge of −1, its 4 nearest Se (at first 2.68 to 2.77 Å away) move about 0.05 Å inwards, and its nearest Ag (at first 3.07 Å away) moves about 0.15 Å inwards.", "With the Fermi level less than 1.30 eV below the conduction-band bottom its energy is below zero, so it would form until it had pushed the Fermi level back.", "The remark that a lower form exists rests on a run at a charge of −3, beyond the charges that were calculated here. So a further charge may be stable, but that doesn't show a lower form at any of these."]}, "run_times": {"this_property": ["Our DFT code, r²SCAN single point (48 atoms, 8 k-points): 75 s on 4 vCPUs (AMD EPYC).", "Our DFT code, HSE06 single point with band energies (48 atoms, 4 k-points, bands at 3 k-points): 8.9 min on 32 vCPUs (Intel Xeon).", "Our DFT code, r²SCAN single point with band energies (48 atoms, 30 k-points, bands at 4 k-points): 68 s on 16 vCPUs (AMD EPYC).", "Our DFT code, r²SCAN DFPT Γ-point phonons, permittivity and Born charges with their ground state (48 atoms, 24 k-points, further k-points of its own for the field's response): 25 min on 16 vCPUs (AMD EPYC).", "pydefect, finite-size charge corrections, 9 runs: 2 to 4 s each on 4 vCPUs, summing to 25 s.", "Its runs, timed or not, include those on the perfect crystal, and any on an element, but not those behind its hull of competing phases."]}}